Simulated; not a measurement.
{"formula": "KRu(PO4)2", "space_group": "P-1", "property": "altermagnetism and spin splitting", "method": {"name": "r²SCAN", "program": "dft", "known_error": "Its classing of a given order agreed with a second analysis for all 137 antiferromagnets in our tests, so it is as sure as the calculated order and structure."}, "notes": ["In the calculated order, spins are opposed in all of the Ru–Ru pairs at 4.79 Å and in none at 4.82 Å. The real crystal's pattern can be another.", "The remaining notes are on the crystal's structure and ground state.", "r²SCAN can choose the wrong magnetic order, or give one to a crystal that really has none."], "caution": "The crystal's structure or ground state is in some doubt; see the notes after the results.", "values": {"is_altermagnet": false, "largest_spin_moment_within_a_sphere_μB": 1.46}, "structure": {"cell": {"a": 4.786, "b": 4.819, "c": 8.008, "alpha": 86.27, "beta": 86.13, "gamma": 65.24}, "sites": [["K", "1a", 0, 0, 0], ["Ru", "1b", 0, 0, 0.5], ["P", "2i", 0.37, 0.3687, 0.3013], ["O", "2i", 0.2317, 0.2383, 0.4517], ["O", "2i", 0.2603, 0.716, 0.3347], ["O", "2i", 0.2736, 0.7791, 0.6787], ["O", "2i", 0.2961, 0.3247, 0.1315]], "relaxed_in": "r²SCAN", "starting_structure": "a calculated one, made by putting other elements into a structure from the Materials Project or the Crystallography Open Database and relaxing it with the learned potential PET-OMat"}, "ground_state": {"method": "r²SCAN", "program": "dft", "energy_above_hull_meV_per_atom": 0, "magnetic_order": "antiferromagnetic"}, "notes_on_the_results": {"notes": ["It isn't an altermagnet, since a translation takes one spin's atoms to the other's, which makes the two spins' bands the same at every k-point. None of the orders that were searched is one.", "The remaining notes are on the crystal's structure and ground state.", "The crystal's relaxation began in space group C2/m with 12 atoms in the primitive cell, and didn't keep that symmetry.", "Without a U, the gap in r²SCAN of a compound with moments on an open d shell can be several times too narrow.", "The ground state leaves out spin–orbit coupling, which is strong on Ru, and can change or remove the moments, and with them the order and any gap."]}}